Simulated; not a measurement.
{"formula": "La2AgP2O", "space_group": "C2/m", "property": "Seebeck coefficient against doping and temperature", "of": {"carriers": "electrons"}, "method": {"name": "Boltzmann equation at a constant relaxation time, on r²SCAN's bands with spin–orbit coupling", "program": "The DFT code and BoltzTraP2 26.3.1", "known_error": "In our tests on 18 doped crystals with gaps under 1 eV in r²SCAN, it missed 76 measured coefficients by 24 μV/K in the median, and nine in ten by under 100."}, "notes": ["BoltzTraP2 interpolated the bands from 336 k-points that symmetry leaves distinct, and misses further points near the edges by about 1 meV.", "The undoped values hang on the gap, and the coefficient above all on the assumption that electrons and holes have the same relaxation time. At 300 K they hold only for a perfect crystal, since a real one's defects can outnumber so few carriers.", "Each mass is that of one parabolic band with as many electrons and the same conductivity or Seebeck coefficient. Those are of the electrons alone, and count the undoped crystal's own among them.", "The values without an axis are for grains of all orientations side by side. In so low a symmetry the axes are the conductivity's principal ones, which are found anew at each doping and temperature.", "While one sign of carrier conducts, the coefficient depends on how the relaxation time changes with energy, and not on its length. The second set of values has scattering in proportion to the density of states, which in doped crystals missed measurements by more, nearly always falling short, and sometimes had the wrong sign.", "The highest power factor is sought among the dopings of 10¹⁷ to 10²¹ per cm³ that give the coefficient the carriers' own sign, and leave the Fermi level within 0.5 eV of the gap.", "Doping only moves the Fermi level in the static crystal's bands, which is crude at 10²¹ per cm³. Phonon drag and polarons are left out, and whether the crystal can be so doped or so heated isn't calculated.", "The remaining notes are on the crystal's structure and ground state.", "r²SCAN puts Cu's and Ag's filled d levels too high, so such a compound's gap is typically 0.6 to 1.1 eV too narrow, and can close."], "caution": "Some of these results are doubtful; see the notes after them.", "values": {"net_doping_per_cm3": [1e+18, 1e+19, 1e+20, 1e+21], "seebeck_coefficient_microvolt_per_K": {"300 K": [-473, -280, -112, -26], "600 K": [-78, -312, -181, -54], "900 K": [12, -77, -212, -80]}, "seebeck_coefficient_with_scattering_by_density_of_states_microvolt_per_K": {"300 K": [-408, -218, -68, 10], "600 K": [-42, -254, -128, -2], "900 K": [48, -25, -152, -20]}, "seebeck_coefficient_by_axis_microvolt_per_K": {"best conducting": {"300 K": [-466, -272, -102, -33], "600 K": [68, -326, -165, -65], "900 K": [105, 12, -198, -90]}, "second": {"300 K": [-490, -299, -130, -11], "600 K": [-224, -294, -205, -28], "900 K": [-97, -169, -225, -50]}, "third": {"300 K": [-465, -273, -105, -61], "600 K": [-114, -300, -179, -117], "900 K": [-96, -144, -238, -152]}}, "conductivity_over_relaxation_time_1e18_per_ohm_m_s": {"300 K": [0.063, 0.61, 5.2, 26], "600 K": [0.25, 0.54, 4.4, 26], "900 K": [1.2, 1.3, 3.8, 24]}, "conductivity_over_relaxation_time_by_axis_1e18_per_ohm_m_s": {"best conducting": {"300 K": [0.12, 1.2, 9.4, 41], "600 K": [0.36, 0.91, 7.3, 40], "900 K": [2.0, 1.9, 5.9, 37]}, "second": {"300 K": [0.055, 0.54, 5.3, 33], "600 K": [0.34, 0.6, 5.0, 31], "900 K": [1.4, 1.6, 4.8, 28]}, "third": {"300 K": [0.014, 0.13, 1.1, 5.0], "600 K": [0.054, 0.11, 0.89, 6.1], "900 K": [0.24, 0.26, 0.82, 6.9]}}, "undoped_seebeck_coefficient_microvolt_per_K": {"300 K": -72, "600 K": 0, "900 K": 22}, "undoped_seebeck_coefficient_with_scattering_by_density_of_states_microvolt_per_K": {"300 K": -96, "600 K": 25, "900 K": 56}, "undoped_seebeck_coefficient_by_axis_microvolt_per_K": {"best conducting": {"300 K": -349, "600 K": 144, "900 K": 114}, "second": {"300 K": 226, "600 K": -160, "900 K": -87}, "third": {"300 K": -125, "600 K": -76, "900 K": -91}}, "undoped_conductivity_over_relaxation_time_1e18_per_ohm_m_s": {"300 K": 0.0036, "600 K": 0.25, "900 K": 1.2}, "undoped_conductivity_over_relaxation_time_by_axis_1e18_per_ohm_m_s": {"best conducting": {"300 K": 0.005, "600 K": 0.37, "900 K": 2.0}, "second": {"300 K": 0.0048, "600 K": 0.31, "900 K": 1.4}, "third": {"300 K": 0.00085, "600 K": 0.052, "900 K": 0.24}}, "undoped_carriers_of_each_sign_per_cm3": {"300 K": 3.1e+16, "600 K": 2.5e+18, "900 K": 1.4e+19}, "fermi_level_above_the_conduction_band_bottom_eV": {"300 K": [-0.08, -0.02, 0.07, 0.31], "600 K": [-0.16, -0.1, 0.04, 0.29], "900 K": [-0.17, -0.15, -0.01, 0.27]}, "conductivity_mass_in_electron_masses": {"300 K": [0.45, 0.46, 0.54, 1.1], "600 K": [0.58, 0.58, 0.64, 1.1], "900 K": [0.72, 0.72, 0.76, 1.2]}, "seebeck_mass_in_electron_masses": {"300 K": [0.86, 0.87, 0.89, 0.86], "600 K": [0.88, 0.88, 0.88, 0.92], "900 K": [0.89, 0.89, 0.89, 0.93]}, "highest_power_factor_over_relaxation_time_1e10_W_per_m_K2_s": {"300 K": 7.0, "600 K": 15, "900 K": 21}, "doping_at_that_power_factor_per_cm3": {"300 K": 5e+19, "600 K": 1e+20, "900 K": 3e+20}, "seebeck_coefficient_at_that_power_factor_microvolt_per_K": {"300 K": -151, "600 K": -164, "900 K": -156}, "gap_of_these_bands_eV": 0.35}, "structure": {"cell": {"a": 15.312, "b": 4.34, "c": 10.157, "beta": 131.01}, "sites": [["La", "4i", 0.1339, 0, 0.3119], ["La", "4i", 0.1726, 0, 0.7307], ["Ag", "4i", 0.4109, 0, 0.1223], ["P", "4i", 0.1517, 0, 0.0312], ["P", "4i", 0.454, 0, 0.55], ["O", "4i", 0.278, 0, 0.6286]], "relaxed_in": "r²SCAN", "starting_structure": "a calculated one, made by putting other elements into a structure from the Materials Project or the Crystallography Open Database and relaxing it with the learned potential PET-OMat"}, "ground_state": {"method": "r²SCAN", "program": "dft", "energy_above_hull_meV_per_atom": 6, "magnetic_order": "none"}, "notes_on_the_results": {"notes": ["The undoped crystal's own electrons and holes change the coefficient by 10 μV/K or more up to 10¹⁹ per cm³ at 600 K and up to 10²⁰ at 900 K, and the second set's often at heavier doping and lower temperature too. Those values, of which some even have their sign reversed, hang on the gap, and on giving electrons and holes the same relaxation time. r²SCAN usually makes a gap too narrow. HSE06 gives these bands a gap of 0.57 eV.", "The bands have a gap of 0.35 eV, against a gap of 0.35 eV without spin–orbit coupling. r²SCAN puts empty f bands too low and filled ones too high, so these results would be unreliable if the narrow f bands of La lay near a band edge, which this calculation doesn't tell.", "Within 0.3 eV of their bottom, the conduction bands have minima at a point near k = (0.52, 0, −0.39) (2 valleys). Here k is in the reciprocal axes of the conventional cell. Valleys with a barrier of under 15 meV between them count as one."]}, "run_times": {"this_property": ["r²SCAN+SOC single point with band energies, 3 runs (12 atoms, 81 k-points): from 23 s (bands at 50 k-points) to 1.8 min (bands at 194 k-points) on 16 vCPUs (Intel Xeon), summing to 2.9 min.", "BoltzTraP2, band interpolation and Boltzmann transport (12 atoms, 7 bands, 336 irreducible k-points): 4 s on 4 vCPUs (AMD EPYC).", "BoltzTraP2, band interpolation and search for valleys (12 atoms, 7 bands, 336 irreducible k-points): 3 s on 4 vCPUs (AMD EPYC).", "Together these used 47 vCPU-minutes."]}}